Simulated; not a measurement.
{"formula": "Ba3CrSb2O9", "space_group": "P-3m1", "property": "magnetocrystalline anisotropy and orbital moments", "method": {"name": "r²SCAN with spin–orbit coupling, by second variation with a local stand-in for r²SCAN's exchange–correlation kernel in the spins' response", "program": "dft", "known_error": "On 20 ferromagnetic metals in our tests, given their measured structures and orders, it had the measured easy direction for 15 and the anisotropy constant within a factor of two for 10, but another order can reverse its sign."}, "notes": ["The finest k-mesh has 1,944 points, with 119 empty bands and a smearing of 0.1 eV.", "The remaining notes are on the crystal's structure and ground state.", "r²SCAN+U can choose the wrong magnetic order, or give one to a crystal that really has none."], "caution": "The crystal's structure or ground state is in some doubt; see the notes after the results.", "values": {"anisotropy_constant_MJ_per_m3": null}, "structure": {"cell": {"a": 5.797, "c": 7.109}, "sites": [["Ba", "1a", 0, 0, 0], ["Ba", "2d", "1/3", "2/3", 0.3382], ["Cr", "1b", 0, 0, 0.5], ["Sb", "2d", "1/3", "2/3", 0.8244], ["O", "3e", 0.5, 0, 0], ["O", "6i", 0.1673, 0.8327, 0.6679]], "relaxed_in": "r²SCAN+U (U = 1 eV on Cr)", "starting_structure": "a calculated one from the Alexandria database"}, "ground_state": {"method": "r²SCAN+U", "program": "dft", "energy_above_hull_meV_per_atom": 40, "magnetic_order": "ferromagnetic"}, "notes_on_the_results": {"notes": ["None of the figures below is given as a value, since it is an oxide or a halide that comes out as a metal, which is often false and then spoils the anisotropy.", "Spin–orbit coupling is added to the collinear state by second variation. In r²SCAN the spin moments within atomic spheres are Cr 2.68 μB. This calculation leaves out the U, so its moments and gap differ from the ground state's. The net spin moment gives μ₀M = 0.20 T.", "The easy axis comes out as c. Spins at right angles to it, along a, cost 0.051 meV per magnetic atom more, so K = 0.0392 MJ/m³, to within about 0.0046 from the k-points and their smearing.", "Orbital moments within atomic spheres, in second variation, with the spins along c and then along a, and positive where parallel to the atom's spin: Cr −0.032 and −0.032 μB.", "The remaining notes are on the crystal's structure and ground state.", "The ground state's Fermi level lies about 1.4 eV above a gap of about 0.4 eV, with 1 electron between them for every 15 atoms.", "The crystal comes out as a metal with its U, which suits insulators: a U favours moments, and an order of charges or orbitals that would open a gap can be missed."]}, "run_times": {"this_property": ["r²SCAN single point with force-theorem magnetic anisotropy, 2 runs (15 atoms, 243 k-points, spin-polarised): 29 s and 81 s (1,944-point k-mesh for the non-self-consistent bands) on 16 vCPUs (AMD EPYC).", "pymatgen, Ewald sums of magnetic dipoles: 1 s on 4 vCPUs (AMD EPYC).", "Together these used 29 vCPU-minutes."]}}